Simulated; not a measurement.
{"formula": "Hf6Pd7Al16", "space_group": "Fm-3m", "property": "orbital make-up of the electronic states", "method": {"name": "r²SCAN, with Löwdin's projections of the states", "program": "our DFT code", "known_error": "In our tests on 61 crystals, our DFT code and VASP agreed within 0.05 eV on a centre and 1 point on a share nine times in ten, but another choice of orbitals often changes a share by 10 to 60% of itself, and typically moves a centre by 0.1 eV, or by 0.3 for an early metal's d and 0.7 for a metal's p."}, "notes": ["Our DFT code projects the states on free atoms' orbitals, made orthogonal by Löwdin's method, and our own script averages over energy, so counts and shares are approximate.", "A shell's centre is the mean energy of the middle 80% of its filled states, over all its element's atoms, and its marks are the means around their 10% and 90% points. Its count includes its share of the bonds, so a formally empty shell has one too.", "Energies are from the Fermi level, and states are counted down to −12 eV, or −17 for Hf 5d and Al 3p. A shell may have gaps between its marks, so its centre is a mean and needn't be a level. Weight in a distant band can pull a mark far out, and the centre too.", "Densities of states are of both spins, and are converged to about 5%, except beside narrow peaks and in dips. Those at the Fermi level are averaged over about 0.1 eV, so beside a steep edge they take in its tail.", "The rest of the states lies in shells that aren't named, such as most elements' outer s, or in no orbital, as between the atoms. Most metals' empty p shells aren't projected on, so their neighbours' counts and shares take in part of that weight.", "These states are calculated without spin–orbit coupling, which would split Hf 5d."], "structure": {"cell": {"a": 12.313}, "sites": [["Hf", "24e", 0.3171, 0, 0], ["Pd", "4a", 0, 0, 0], ["Pd", "24d", 0, 0.25, 0.25], ["Al", "32f", 0.1202, 0.1202, 0.1202], ["Al", "32f", 0.3341, 0.3341, 0.3341]], "relaxed_in": "r²SCAN", "starting_structure": "a calculated one from the Materials Project"}, "values": {"filled_shells": {"Hf 5d": {"electrons_per_atom": 3.1, "centre_eV": -1.95, "lower_mark_eV": -5.6, "upper_mark_eV": -0.4}, "Pd 4d": {"electrons_per_atom": 9.3, "centre_eV": -4.61, "lower_mark_eV": -6.1, "upper_mark_eV": -2.8}, "Al 3p": {"electrons_per_atom": 2.3, "centre_eV": -3.95, "lower_mark_eV": -8.0, "upper_mark_eV": -0.9}}, "states_at_the_fermi_level_per_eV_per_atom": 0.22, "mean_states_per_eV_per_atom_in_ranges_from_the_fermi_level": {"−1.5 to 0 eV": 0.46, "−0.3 to 0 eV": 0.27, "0 to 0.3 eV": 0.23, "0 to 1.5 eV": 0.35}, "shares_at_the_fermi_level_percent": {"Hf 5d": 41, "Al 3p": 37, "Pd 4d": 8, "the rest": 14}, "states_at_the_fermi_level_per_eV_per_atom_of_its_element": {"Hf 5d": 0.44, "Pd 4d": 0.073, "Al 3p": 0.15}}, "ground_state": {"method": "r²SCAN", "program": "our DFT code", "energy_above_hull_meV_per_atom": 0, "magnetic_order": "none"}, "notes_on_the_results": {"notes": ["Within 1.5 eV of the Fermi level the density of states, per eV and atom and averaged over about 0.1 eV, is highest (0.83) at +1.30 eV. Within 1.5 eV of the Fermi level it is lowest (0.17) at +0.40 eV."]}, "run_times": {"this_property": ["Our DFT code, r²SCAN single point with density of states (29 atoms, 5×5×5 k-mesh, 10×10×10 k-mesh for the density of states): 34 s on 16 vCPUs (AMD EPYC)."]}}